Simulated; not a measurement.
{"formula": "Sc3MnRu4", "space_group": "P4/mmm", "property": "Mössbauer parameters", "of": {"nucleus": "99Ru"}, "method": {"name": "r²SCAN", "program": "dft", "known_error": "In our tests its isomer shifts missed 11 measured ones by 0.06 mm/s on average, of a range of 1.9."}, "notes": ["The parameters are for atoms at rest. Velocities are for the γ ray of 89.4 keV. The coupling is eQVzz, for the excited level's tabulated quadrupole moment Q of +231 mb (Stone, IAEA, INDC(NDS)-0833, 2021). A site's number counts its element's sites in the structure's order.", "The hyperfine field rests on the calculated magnetic order, leaves out its orbital and dipolar parts, which can be as large, and isn't given as a value. In our tests on two oxides, with parallel spins, it was 0.9 and 2.9 times the measured one.", "The isomer shift is against Ru metal, from the density at the nucleus by a straight line that is fitted to the measured shifts of 11 sites. Four of those are complex ions, which we calculated in salts of our own choice. We haven't compared this nucleus's calculated couplings with measured ones.", "The gradients are those of the magnetic state, whose order, uneven filling of the orbitals or slight distortion can give a site a gradient or an asymmetry that the structure's symmetry forbids.", "The remaining notes are on the crystal's structure and ground state.", "r²SCAN can give a metal moments that are too large, or that the real one lacks, and can choose the wrong order."], "values": {"sites": {"Ru1": {"isomer_shift_mm_per_s": -0.09, "quadrupole_coupling_mm_per_s": 0.15, "Vzz_1e21_V_per_m2": 1.89, "asymmetry": 0.03, "Vzz_axis": "along c", "contact_hyperfine_field_T": null}, "Ru2": {"isomer_shift_mm_per_s": -0.14, "quadrupole_coupling_mm_per_s": -0.15, "Vzz_1e21_V_per_m2": -1.91, "asymmetry": 0.34, "Vzz_axis": "along c (towards a neighbouring Ru)", "contact_hyperfine_field_T": null}}, "mean_isomer_shift_mm_per_s": -0.12}, "structure": {"cell": {"a": 3.15, "c": 12.536}, "sites": [["Sc", "1a", 0, 0, 0], ["Sc", "2g", 0, 0, 0.2545], ["Mn", "1b", 0, 0, 0.5], ["Ru", "2h", 0.5, 0.5, 0.1291], ["Ru", "2h", 0.5, 0.5, 0.3889]], "relaxed_in": "r²SCAN", "starting_structure": "a calculated one from the Alexandria database"}, "ground_state": {"method": "r²SCAN", "program": "dft", "energy_above_hull_meV_per_atom": 28, "magnetic_order": "antiferromagnetic"}, "notes_on_the_results": {"notes": ["At Ru1, a coarser mesh of k-points changes the quadrupole coupling by 0.01 mm/s.", "At Ru1 the calculation gives a contact hyperfine field of zero.", "At Ru2, a coarser mesh of k-points changes the quadrupole coupling by 0.01 mm/s.", "At Ru2 the calculation gives a contact hyperfine field of zero.", "By Löwdin's projections, Ru1's d orbitals hold 7.62 electrons, and dxy + dx²−y² − (dxz + dyz)/2 − dz² is +0.02, with z along the axis of Vzz; Ru2's d orbitals hold 7.52 electrons, and dxy + dx²−y² − (dxz + dyz)/2 − dz² is −0.08, with z along the axis of Vzz. These counts move charge from anions to cations, so they compare only between sites with like neighbours, and to about 0.03 electron. A positive imbalance makes Vzz more positive, but uneven p orbitals, which aren't counted, often outweigh it."]}, "run_times": {"this_property": ["r²SCAN single point with electric field gradients, 2 runs (16 atoms, spin-polarised): 30 s (360 k-points) and 57 s (784 k-points) on 16 vCPUs (AMD EPYC).", "r²SCAN single point (16 atoms, 392 k-points, spin-polarised): 43 s on 16 vCPUs (AMD EPYC).", "Together these used 35 vCPU-minutes."]}}